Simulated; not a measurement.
{"formula": "C6H10MnN8O", "space_group": "P-1", "property": "magnetic ground state among collinear orders", "method": {"name": "r²SCAN+rVV10", "program": "dft", "known_error": "On insulators without a U in our tests, it told rightly whether a magnet has a net moment or is an antiferromagnet in 124 of 135, missed measured ordered moments by 0.4 μB on average, and gave an order to 9 of 22 that really have none. Its competing phases and elements may have used one too. Put on one zero, their energies agreed within 0.13 meV per atom in nine of ten, but about one magnetic run in fifty ended in another state."}, "notes": ["The moments are spins alone, and a site's is that within a sphere whose radius is about 0.4 of its atom's shortest bond.", "A label such as Mn1 counts that element's sites, in the structure's order.", "r²SCAN makes azides too stable beside N₂. So an azide can seem stable though the real one would release energy by giving off N₂.", "Without a U, the gap in r²SCAN+rVV10 of a compound with moments on an open d shell can be several times too narrow."], "caution": "Some of these results are doubtful; see the notes after them.", "structure": {"cell": {"a": 7.188, "b": 8.349, "c": 9.165, "alpha": 72.99, "beta": 72.64, "gamma": 88.92}, "sites": [["Mn", "1a", 0, 0, 0], ["Mn", "1e", 0.5, 0.5, 0], ["C", "2i", 0.0532, 0.6594, 0.5782], ["C", "2i", 0.077, 0.4158, 0.2694], ["C", "2i", 0.1701, 0.1496, 0.4726], ["C", "2i", 0.2546, 0.6037, 0.5244], ["C", "2i", 0.2929, 0.2179, 0.3176], ["C", "2i", 0.4087, 0.751, 0.4649], ["O", "2i", 0.1874, 0.9141, 0.1493], ["N", "2i", -0.0008, 0.2112, 0.5243], ["N", "2i", 0.1688, 0.8765, 0.8293], ["N", "2i", 0.1988, 0.2251, 0.8707], ["N", "2i", 0.223, 0.7409, 0.8638], ["N", "2i", 0.2498, 0.3553, 0.2185], ["N", "2i", 0.2785, 0.6056, 0.893], ["N", "2i", 0.3459, 0.2547, 0.8899], ["N", "2i", 0.4954, 0.2895, 0.9069], ["H", "2i", 0.0404, 0.5256, 0.1876], ["H", "2i", 0.1245, 0.8688, 0.2668], ["H", "2i", 0.2091, 0.0449, 0.5581], ["H", "2i", 0.2662, 0.5497, 0.4267], ["H", "2i", 0.2785, 0.5054, 0.6242], ["H", "2i", 0.2987, 0.8467, 0.1228], ["H", "2i", 0.3912, 0.8458, 0.36], ["H", "2i", 0.397, 0.8105, 0.5582], ["H", "2i", 0.4281, 0.1638, 0.2729], ["H", "2i", 0.4447, 0.291, 0.5688]], "relaxed_in": "r²SCAN+rVV10", "starting_structure": "a measured one from the Crystallography Open Database"}, "values": {"magnetic_order": "ferrimagnetic", "kind_of_order_is_decided_in_this_method": true, "net_moment_μB_per_formula_unit": 0.0, "site_moments_μB": {"Mn1": 4.13, "Mn2": -4.07}, "list_of_orders": [{"order": "spins opposed in all of the Mn1–Mn2 pairs at 5.47 Å, all at 5.58 Å, none of the Mn1–Mn1 pairs at 7.19 Å and none of the Mn1–Mn2 pairs at 8.54 Å", "energy_meV_per_magnetic_atom": -44}, {"order": "the ground state's order (spins opposed in all of the Mn1–Mn2 pairs at 5.47 Å, all at 5.58 Å, none of the Mn1–Mn1 pairs at 7.19 Å and all of the Mn1–Mn2 pairs at 8.54 Å)", "energy_meV_per_magnetic_atom": -44}, {"order": "spins opposed in all of the Mn1–Mn2 pairs at 5.47 Å, none at 5.58 Å, all of the Mn1–Mn1 pairs at 7.19 Å and none of the Mn1–Mn2 pairs at 8.54 Å", "energy_meV_per_magnetic_atom": -25}, {"order": "parallel spins", "energy_meV_per_magnetic_atom": 0}]}, "ground_state": {"method": "r²SCAN+rVV10", "program": "dft", "energy_above_hull_meV_per_atom": 269}, "notes_on_the_results": {"notes": ["By their coarse meshes of k-points, the list's energies can be several meV off.", "Its volume ends 6% smaller than in the measured structure from which it began. The calculation leaves out thermal and zero-point expansion.", "Its opposed Mn moments are equal, as in an antiferromagnet, and it counts as ferrimagnetic only because no symmetry relates their sites. Spins are opposed in all of the Mn1–Mn2 pairs at 5.46 Å and in all at 5.56 Å.", "This is the lowest state found from ten collinear starts. The list's distances and energies, per Mn, are from rougher runs with fewer k-points, on the structure relaxed from parallel spins. With the two compared states relaxed and with the full k-points, this state lies 46 meV per Mn below parallel spins. The list leaves out further states, from −25 up."]}}